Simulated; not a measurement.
{"material": "AlN with Ca on 16.7% of the cation sites and Si on 16.7% of the cation sites, as a (0001) film at 0% biaxial strain", "series": ["AlN with 8 X on cation sites and 8 Si on cation sites, in a cell of 48 formula units, as a film at 0% strain: the element X changes", "AlN with 8 Ca on cation sites and 8 X on cation sites, in a cell of 48 formula units, as a film at 0% strain: the element X changes", "AlN with n Ca on cation sites and n Si on cation sites, in a cell of 48 formula units, as a film at 0% strain: the number n changes", "AlN with 8 Ca on cation sites and 8 Si on cation sites, in a cell of 48 formula units, as a film: the strain changes"], "method": "Plane-wave PAW DFT in our DFT code, with static nuclei, in a neutral periodic cell of 48 formula units, Al32Ca8Si8N48. Structures were searched with the learned potential PET-MAD, which also proposed the steps, and relaxed on r²SCAN+rVV10's forces at the k-point (¼, ¼, ¼). Values in r²SCAN, PBEsol and LDA are each relaxed again in that functional, on its own lattice, and HSE06's are single points on the r²SCAN+rVV10 structures. Energies, gaps and charges are taken on four k-points that include Γ, after a search for lower electronic states, which also tries spin in the main method, and in the others if the gap is narrow. A gap is between the last filled and the first empty level there, a defect's included. The smooth cutoff is centred at 570 eV, or 510 eV in HSE06. The film is a bulk cell with no surfaces, whose plane is held at this strain from the same composition's stress-free wurtzite phase (positive is tensile). Its height is free. The cations are in one fixed quasi-random arrangement. Coordinations are Hoppe's effective ones, with their weighted bond lengths. The dopants' and vacancies' sites aren't searched again in the reversed state, so it can differ in energy. Uniform reversal is a climbing elastic band on which the columns of atoms along c are held in step. The atoms are otherwise free. A barrier is its top over the starting state. That top wasn't tested for a second unstable direction, so a lower way may lie beside it. The polarisation is half the charge that a reversal moves along c, by Berry phases. Those phases, and the images' and the reversed state's energies, are at (¼, ¼, ¼). The steepest slope is the field along c at which the band's own path would run downhill throughout. Nothing is relaxed in a field, so it only estimates the intrinsic coercive field. Real films switch by nuclei and moving walls, at lower fields. The free path holds no atoms, and its barrier depends on the cell's size. It was searched with PET-MAD, on which its way between the saddles rests. The other methods have only the saddle that is highest in the main one.", "known_errors": ["The checks against measurements give mean differences, for r²SCAN+rVV10 unless another method is named. Our marks were set beforehand. A value's is in brackets, and changes between compositions or stresses have to be within 50% of their size, with 80% going the right way.", "The polarisation, against the remanent one of AlScN, AlBN, AlYN, AlGdN, GaScN and ZnMgO films: 7% off on 15 values (mark 10%); the changes are 37% off; 6 of 6 go the right way. This met our marks.", "The steepest slope of a uniform reversal's energy against its polarisation, in stress-free cells, against alloy films' coercive fields: 4.0 times as large on 9 values (mark 50%). This missed our marks. In clamped AlScN it's 6 times. Films switch by nuclei and moving walls.", "That slope's relative changes, against those of coercive fields: the changes are 39% off; 12 of 14 go the right way. This met our marks.", "Barriers have no measured values. Other dopants weren't checked, nor the effects of vacancies.", "VASP's r²SCAN+rVV10 differs by 1% on 6 barriers (of 228 meV per formula unit on average).", "In undoped crystals, on 24 barriers (of 409 meV per formula unit on average), the differences from the RPA are 3% for r²SCAN+rVV10, 4% for r²SCAN, 8% for PBEsol, 4% for LDA and 2% for HSE06.", "The free path is searched twice, the second time harder, and the lower sound one is kept. ", "Our DFT code warns that the Berry phases' mesh is coarse, but 2×2×4 k-points changed 7 polarisations by 0.2% at most.", "Another quasi-random arrangement of the dopants changed 12 uniform barriers by 4% on average, and 19 meV per formula unit at most."], "starting_state": {"r²SCAN+rVV10": {"a_A": 3.181, "c_A": 5.078, "c_over_a": 1.597, "mean_u": 0.3833, "least_and_most_buckling_of_a_column_A": [0.18, 0.76], "volume_per_cation_site_A3": 22.24, "by_element": {"Al": {"coordination": 3.8, "bond_A": 1.893, "bader_charge_e": 2.49}, "Ca": {"coordination": 4.0, "bond_A": 2.254, "bader_charge_e": 1.43}, "Si": {"coordination": 3.8, "bond_A": 1.772, "bader_charge_e": 3.12}, "N": {"coordination": 3.3, "bond_A": 1.869, "bader_charge_e": -2.42}}, "mean_stress_in_the_plane_GPa": 0.0}, "gap_eV": {"r²SCAN+rVV10": 2.91, "HSE06": 3.68}}, "uniform_reversal": {"by the layered hexagonal structure": {"motion": "Each buckled layer flattens, and buckles the other way.", "barrier_meV_per_formula_unit": {"r²SCAN+rVV10": 484.5, "r²SCAN": 485.5, "PBEsol": 438.3, "LDA": 445.4, "HSE06": 483.9}, "polarisation_uC_per_cm2": {"r²SCAN+rVV10": 127.5, "r²SCAN": 127.1, "PBEsol": 126.6, "LDA": 128.6}, "steepest_slope_as_a_field_there_and_back_MV_per_cm": {"r²SCAN+rVV10": [41.9, 43.7], "r²SCAN": [42.3, 44.0], "PBEsol": [37.7, 40.0], "LDA": [39.2, 41.0]}, "reversed_state's_energy_meV_per_formula_unit": {"r²SCAN+rVV10": -8.5, "r²SCAN": -7.9, "PBEsol": -7.7, "LDA": -8.7}, "r²SCAN+rVV10": {"anions'_mean_travel_against_the_cations_A": 1.18, "effective_charge_of_an_anion_over_that_travel_e": -3.0, "images": {"charge_switched_uC_per_cm2": [0.0, 4.5, 14.7, 33.9, 61.0, 93.1, 127.6, 164.1, 197.9, 225.7, 243.1, 251.4, 255.1], "energy_meV_per_formula_unit": [0.0, 15.8, 71.6, 180.8, 325.3, 442.0, 484.3, 437.0, 308.9, 158.8, 56.3, 5.7, -8.5], "largest_force_left_eV_per_A": 0.04}}, "top": {"r²SCAN+rVV10": {"a_A": 3.181, "c_A": 4.712, "c_over_a": 1.481, "mean_u": 0.501, "least_and_most_buckling_of_a_column_A": [-0.03, 0.09], "volume_per_cation_site_A3": 20.64, "by_element": {"Al": {"coordination": 3.5, "bond_A": 1.839, "bader_charge_e": 2.51}, "Ca": {"coordination": 4.4, "bond_A": 2.188, "bader_charge_e": 1.39}, "Si": {"coordination": 3.5, "bond_A": 1.722, "bader_charge_e": 3.12}, "N": {"coordination": 3.1, "bond_A": 1.817, "bader_charge_e": -2.42}}, "mean_stress_in_the_plane_GPa": -23.1}, "gap_eV": {"r²SCAN+rVV10": 3.02, "HSE06": 3.73}}}}, "lowest_free_path_found": {"search": "PET-MAD relaxed 10 paths, towards 1 reversed state. The one that was kept, by its r²SCAN+rVV10 top, began as the route by the layered hexagonal structure, taken by single columns. It has 19 high summits in PET-MAD, of which r²SCAN+rVV10 refined 1.", "barrier_meV_per_formula_unit": {"r²SCAN+rVV10": 64.9, "r²SCAN": 63.0, "PBEsol": 63.6, "LDA": 65.0, "HSE06": 64.4}, "r²SCAN+rVV10": {"barrier_eV_per_cell": 3.12, "barrier_over_the_lowest_uniform_one": 0.13, "columns_at_the_top": {"under a fifth of the way": 3, "on their way": 2, "over four fifths of the way": 19}}, "top": {"r²SCAN+rVV10": {"a_A": 3.181, "c_A": 5.142, "c_over_a": 1.617, "mean_u": 0.5765, "least_and_most_buckling_of_a_column_A": [-0.81, 0.76], "volume_per_cation_site_A3": 22.52, "by_element": {"Al": {"coordination": 3.8, "bond_A": 1.892, "bader_charge_e": 2.49}, "Ca": {"coordination": 4.1, "bond_A": 2.267, "bader_charge_e": 1.43}, "Si": {"coordination": 3.7, "bond_A": 1.765, "bader_charge_e": 3.1}, "N": {"coordination": 3.3, "bond_A": 1.867, "bader_charge_e": -2.42}}, "mean_stress_in_the_plane_GPa": 0.6}, "gap_eV": {"r²SCAN+rVV10": 2.79, "HSE06": 3.59}}}, "changes": {"from": "AlN with Ca on 16.7% of the cation sites and Si on 16.7% of the cation sites, stress-free", "the barrier to uniform reversal by the layered hexagonal structure, in meV per formula unit": {"r²SCAN+rVV10": 164.8, "r²SCAN": 155.1, "PBEsol": 173.7, "LDA": 185.0, "HSE06": 165.1, "methods_agree_on_the_sign": "yes"}, "the barrier on the lowest free path found, in meV per formula unit": {"r²SCAN+rVV10": -0.3, "r²SCAN": 0.3, "PBEsol": 0.0, "LDA": -0.8, "HSE06": 1.1, "methods_agree_on_the_sign": "too close to tell"}, "the polarisation that reverses by the layered hexagonal structure, in μC/cm²": {"r²SCAN+rVV10": -0.1, "r²SCAN": -0.1, "PBEsol": -0.1, "LDA": -0.2, "methods_agree_on_the_sign": "too close to tell"}}, "r²SCAN+rVV10_structure_at_the_top_by_the_layered_hexagonal_structure": {"cell_A": [[9.542, 0.0, 0.0], [0.0, 11.018, 0.0], [0.0, 0.0, 9.424]], "fractional_positions": {"Al": "0.0019 0.0000 0.9945; 0.1735 0.2493 0.9885; 0.0003 0.1660 0.2149; 0.9966 0.9989 0.4445; 0.1692 0.2530 0.4519; 0.9998 0.1649 0.7244; 0.1512 0.4119 0.7120; 0.9884 0.6686 0.2501; 0.1676 0.9069 0.2340; 0.9992 0.5000 0.4695; 0.9830 0.6619 0.6854; 0.1522 0.9126 0.7041; 0.3426 0.1632 0.2298; 0.4999 0.4176 0.2198; 0.4963 0.2614 0.4898; 0.3199 0.5049 0.9276; 0.5003 0.7325 0.9779; 0.5082 0.9122 0.2172; 0.5108 0.7408 0.4658; 0.5189 0.9071 0.7280; 0.8450 0.2615 0.9651; 0.6644 0.1779 0.2537; 0.6744 0.9978 0.4617; 0.8423 0.2415 0.4733; 0.6740 0.1648 0.6851; 0.8416 0.4093 0.6842; 0.6729 0.4793 0.9746; 0.8240 0.9215 0.1881; 0.6625 0.5018 0.4765; 0.8236 0.7633 0.4760; 0.6886 0.6653 0.7286; 0.8368 0.9258 0.7500", "Ca": "0.1719 0.4282 0.2194; 0.3262 0.9870 0.9719; 0.3419 0.9908 0.4717; 0.3273 0.1493 0.7129; 0.5072 0.4314 0.7239; 0.3317 0.7017 0.7180; 0.6484 0.0373 0.9753; 0.8325 0.7433 0.9706", "Si": "0.0081 0.4942 0.9663; 0.1608 0.7374 0.9608; 0.1561 0.7454 0.4750; 0.4989 0.2689 0.9481; 0.3388 0.6647 0.2327; 0.3246 0.5046 0.5133; 0.8286 0.4151 0.2607; 0.6656 0.6569 0.2207", "N": "0.9986 0.9960 0.2144; 0.1712 0.2339 0.2071; 0.0078 0.1646 0.4544; 0.1738 0.4239 0.4720; 0.0035 0.0051 0.7253; 0.1460 0.2568 0.7333; 0.0015 0.1682 0.9860; 0.1583 0.4181 0.9619; 0.9663 0.5062 0.2502; 0.1747 0.7312 0.2524; 0.9943 0.6697 0.4630; 0.1441 0.8957 0.4481; 0.9961 0.5003 0.6874; 0.1269 0.7561 0.6863; 0.0288 0.6412 0.9752; 0.1341 0.8800 0.9928; 0.3341 0.9926 0.2214; 0.5014 0.2579 0.2397; 0.3341 0.1852 0.4628; 0.4854 0.4360 0.4780; 0.3347 0.9440 0.7217; 0.5180 0.2456 0.7034; 0.3548 0.1890 0.9814; 0.4857 0.4230 0.9692; 0.3620 0.5207 0.2258; 0.4981 0.7366 0.2359; 0.3231 0.6633 0.4758; 0.5319 0.8974 0.4469; 0.3019 0.5055 0.7148; 0.5401 0.7477 0.7141; 0.3189 0.6690 0.9756; 0.5144 0.8871 0.9989; 0.6692 0.0142 0.2267; 0.8360 0.2622 0.2353; 0.6685 0.1701 0.4683; 0.8282 0.4106 0.4692; 0.6710 0.0039 0.7102; 0.8383 0.2469 0.7047; 0.6646 0.2358 0.9749; 0.8563 0.4259 0.9768; 0.6742 0.4903 0.2321; 0.8206 0.7506 0.2204; 0.6762 0.6594 0.4334; 0.8382 0.9228 0.4694; 0.7052 0.5099 0.7202; 0.8358 0.7593 0.7077; 0.6451 0.6362 0.0169; 0.8365 0.9349 0.9703"}}, "run_times": ["one route's r²SCAN+rVV10 relaxations and elastic bands in our DFT code, with starts and steps from PET-MAD (96 atoms): 671 s on 8 vCPUs (AMD EPYC 9755).", "a search for paths with PET-MAD, and its r²SCAN+rVV10 saddles in our DFT code, 2 runs (96 atoms): 1,954 to 5,349 s each on 16 vCPUs (Intel Xeon 6975P-C).", "r²SCAN+rVV10 single points in our DFT code, with a search for lower electronic states and Bader charges (96 atoms): 272 s on 8 vCPUs (AMD EPYC 9755).", "the phases, bands and saddle relaxed again in r²SCAN, in our DFT code, with steps from PET-MAD (96 atoms): 566 s on 8 vCPUs (AMD EPYC 9755).", "r²SCAN single points in our DFT code, with a search for lower electronic states (96 atoms): 55 s on 8 vCPUs (AMD EPYC 9755).", "the phases, bands and saddle relaxed again in PBEsol, in our DFT code, with steps from PET-MAD (96 atoms): 669 s on 8 vCPUs (AMD EPYC 9755).", "PBEsol single points in our DFT code, with a search for lower electronic states (96 atoms): 51 s on 8 vCPUs (AMD EPYC 9755).", "the phases, bands and saddle relaxed again in LDA, in our DFT code, with steps from PET-MAD (96 atoms): 600 s on 8 vCPUs (AMD EPYC 9755).", "LDA single points in our DFT code, with a search for lower electronic states (96 atoms): 52 s on 8 vCPUs (AMD EPYC 9755).", "HSE06 single points in our DFT code, with a search for lower electronic states (96 atoms): 24 s on one H100.", "r²SCAN+rVV10 single points in our DFT code, with a search for lower electronic states and Berry phases (96 atoms): 137 s on 8 vCPUs (AMD EPYC 9755).", "r²SCAN single points in our DFT code, with a search for lower electronic states and Berry phases (96 atoms): 156 s on 8 vCPUs (AMD EPYC 9755).", "PBEsol single points in our DFT code, with a search for lower electronic states and Berry phases (96 atoms): 84 s on 8 vCPUs (AMD EPYC 9755).", "LDA single points in our DFT code, with a search for lower electronic states and Berry phases (96 atoms): 71 s on 8 vCPUs (AMD EPYC 9755)."]}